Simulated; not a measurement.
{"formula": "Zr2IrZn", "space_group": "Amm2", "property": "optical response and colour of a metal", "method": {"name": "r²SCAN", "program": "dft", "known_error": "In our tests on 21 metals, its reflectance near 633 nm missed the measured one by 4 percentage points in the median, but by 19 to 28 in copper, TiN and AuAl₂, and in an earlier test by 38 in VN."}, "notes": ["The spectrum is that of independent particles, without local fields or spin–orbit coupling. The free electrons' damping isn't calculated, but taken as 0.1 eV. The transitions between bands are smeared by 0.1 eV, and their lifetimes, which would smooth peaks and dips, are left out.", "A reflectance is a flat surface's at normal incidence, and the colour is that of its mirror reflection in daylight. They and ε are means over polarisations. The film is free-standing and has that mean ε, and the sunlight is AM1.5G. The sphere is far smaller than the wavelength, and a value for a range is a mean over photon energy. The dip is the lowest clear local minimum from 390 to 750 nm, and its place is only rough.", "The lowest plasmon is taken as the first energy at which ε₁ rises through zero with an ε₂ under 2, or under 5 if that zero is sharp. The strongest peak of energy loss can lie far higher. Over 8 eV ε₁ often grazes zero, so the plasmon can be many eV wide, and another zero could have counted. Its energy hasn't been tested against measurement."], "caution": "The crystal's structure or ground state is in some doubt; see the notes after the results.", "values": {"unscreened_plasma_energy_of_free_electrons_eV": 2.89, "least_unscreened_plasma_energy_over_polarisations_eV": 1.84, "polarisation_of_plasmon_and_onset": "along b", "lowest_plasmon_eV": 15.1, "interband_onset_eV": null, "reflectance_percent": {"450 nm": 49, "550 nm": 55, "633 nm": 59, "650 nm": 60}, "permittivity_at_633_nm": {"ε1": -3.5, "ε2": 21}, "dip_in_reflectance": {"wavelength_nm": 400, "reflectance_percent": 47}, "interband_ε2": {"0.5 eV": 104, "0.75 eV": 68, "1 eV": 42, "1.25 eV": 33, "1.5 eV": 32, "2 eV": 21, "3 eV": 15, "5 eV": 9.4}, "plasmonic_quality_−ε1/ε2_at_633_nm": 0.16, "colour_CIELAB": {"L*": 79, "a*": 1, "b*": 6, "C*": 6}, "sunlight_absorbed_by_an_opaque_piece_percent": 40, "daylight_through_a_10_nm_film_percent": 24, "width_of_hyperbolic_range_eV": 0.0, "absorption_of_a_small_sphere_in_water_um2_per_um3": {"400 to 700 nm": 15, "700 to 1350 nm": 4.3}, "mean_interband_ε2_from_800_to_2500_nm": 51}, "structure": {"cell": {"a": 4.192, "b": 3.442, "c": 10.333}, "sites": [["Zr", "2a", 0, 0, 0], ["Zr", "2b", 0.5, 0, 0.288], ["Ir", "2a", 0, 0, 0.7338], ["Zn", "2b", 0.5, 0, 0.5666]], "relaxed_in": "r²SCAN", "starting_structure": "a calculated one from the Alexandria database"}, "ground_state": {"method": "r²SCAN", "program": "dft", "energy_above_hull_meV_per_atom": 63, "magnetic_order": "none"}, "notes_on_the_results": {"notes": ["The free electrons' plasma energy is 2.89 eV (1.8 along a, 3.9 along b and 2.6 along c). The plasmon is given for light polarised along b, where the crystal conducts best. That polarisation's ε₁ first rises through zero at 7.52 eV, but with an ε₂ of 3.9 that is too damped to count as a plasmon. With such a loss a zero counts only if its width is under a fifth of its energy, and this one's width is 2.49 eV. The lowest zero that is sharp, or has little loss, is the plasmon at 15.10 eV.", "For light polarised along b, the ε₂ of the transitions between bands is already over 1 at 0.3 eV, the lowest energy that is looked at, so no onset is given. A clear window, in which it stays under 1 just above the plasmon, is looked for only where the plasmon lies under 5 eV.", "At 633 nm, by axis, ε is −3.0 + 22i along a, −9.7 + 19i along b and 2.3 + 23i along c. Depending on the polarisation, it reflects 58% along a, 64% along b and 54% along c, a contrast of 10 points.", "The absorption of a small sphere of it in water has no strong, clear peak between 0.5 and 5 eV, but rises to 57 μm² per μm³ by 5 eV. The sphere's plasmon needs ε₁ near −3.5 and a small ε₂.", "From 2.29 eV to 4.16 eV, ε₁ is negative for one polarisation and positive for another, and that is the widest of several such stretches. But to count as hyperbolic it has to be larger in size than ε₂ in both, and no such range is 0.05 eV wide. Within that stretch it comes nearest at 2.45 eV, where ε is 3.8 + 16i along a, −2.4 + 15i along b and −4.0 + 17i along c.", "The remaining notes are on the crystal's structure and ground state.", "The crystal lies 63 meV per atom above another structure of this formula, one from Alexandria in space group P2_1/m."]}, "run_times": {"this_property": ["r²SCAN single point with independent-particle optics (4 atoms, 756 k-points, 378-point k-mesh for the optics, 65 bands, k·p interpolation between the k-points): 34 s on 4 vCPUs (Intel Xeon)."]}}